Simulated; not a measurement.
{"material": "amorphous Be₀.₈Al₀.₂O₁.₁ on InGaAs₂", "family": "amorphous insulators on silicon, germanium and other cubic channels", "design": {"channel": "InGaAs2", "host": "Be", "guest": "Al", "share": 0.2, "nitrogen": 0}, "what": "one periodic stack of amorphous Be₀.₈Al₀.₂O₁.₁ and InGaAs₂(001), with two interfaces", "formula": "Al18Be72Ga24In24As40O111", "method": "A stack is periodic, with two abrupt interfaces on InGaAs₂(001), and has no native oxide, interlayer, hydrogen or fixed charge. Both of the channel's faces end in Ga and In. The insulator has just enough extra anions to take the electrons of the faces' cut bonds. The channel is an unstrained, ordered cell of eight atoms, and not a random alloy. The insulator was melted and quenched between the faces by the learned potential PET-MAD, with every mass set to 25 u, under restraints that keep the channel whole, its back bonds free of anions, the anions apart and the film unpolarised. Then r²SCAN relaxed it for up to about eight steps at one k-point, with the channel's inner planes held, and lined up the two sides by the potentials at their atoms. The insulator's edges are medians over 6 cells of the glass alone, which PET-MAD quenched and r²SCAN relaxed. They are from PBE0 with 1/ε∞ of exact exchange, in one snapshot of PET-MAD's zero-point and 300 K vibrations. The channel's edges are HSE06's at r²SCAN's lattice, with the valence edge raised as spin–orbit coupling raises r²SCAN's. The code is our DFT code, but for the channel's lattice and spin–orbit shift and the glass's ε∞, which are VASP's.", "check_against_measurements": {"summary": "This method failed its check, against internal photoemission from one group on 12 channels and photoemission from seven groups on silicon. Between channels, a change in the insulator's conduction edge over the channel's valence edge was 0.68 eV off (root mean square), where 0.5 was allowed and predicting no change gives 0.70. A change of insulator was 0.69 eV off for electrons, against 0.64, and 0.87 for holes, against 0.92. Without silica, both were about twice as far off as predicting no change. Against internal photoemission, the conduction edges of insulators other than silica lay 0.5 eV too low on silicon, on average, and 0.5 eV too high on germanium. Barriers for holes were 0.7 eV too high on average, and Al₂O₃'s and HfO₂'s on silicon 0.9 to 2.3 eV too high. Nine of the alloy channels weren't compared, SiGe among them. The channel's gap, which the barrier for electrons subtracts, is unchecked, as are the density, the permittivity and the bonds.", "properties": {}}, "caveats": ["The potential feels no long-range field, and it sets where the ions near the interface end up, and so the interface's dipole. Melting eight pairs again in r²SCAN moved their mean barriers by up to 0.7 eV, and the standard errors leave that out.", "A stack has a gap if r²SCAN gives it over 0.3 eV at its one k-point. The others are averaged in, and the mean is unsound if they are the majority.", "By our own rule, a cell is partly crystallised if its cations' strongest Bragg peak is over half a perfect crystal's. Glassy ones have 0.15 to 0.4 of it, and some lie between.", "The hybrid's gaps of these glasses can miss those of real films by about 2 eV either way. Silica's is 9.9 eV against a measured 8.9 (Afanas'ev and Stesmans, 2000)."], "this_stack": {"electron_barrier_ev": 3.496, "hole_barrier_ev": 3.985, "r2scan_gap_at_one_k_point_ev": 1.477}, "mean_of_all_stacks": {"electron_barrier_ev": 3.796, "hole_barrier_ev": 3.685, "percent_with_a_gap": 100.0}, "partly_crystallised": false, "strongest_bragg_peak_of_the_cations": 0.164, "mean_atom_of_the_channel_faces": {"bonds_to_insulator_anions": 2.188, "bonds_to_insulator_cations": 0.188, "bonds_along_the_face": 0.0, "share_with_under_four_bonds": 0.0}, "largest_force_left_ev_angstrom": 0.066, "quench_ps": 14.4, "structure_from_learned_potential": {"lattice_angstrom": [[11.782, 0.0, 0.0], [0.0, 11.782, 0.0], [0.0, 0.0, 31.018]], "sites_fractional": [["Ga", 0.998, 0.0063, 0.4631], ["In", 0.2769, 0.2887, 0.4803], ["Ga", 0.0484, 0.545, 0.469], ["In", 0.2647, 0.776, 0.4648], ["Ga", 0.5041, 0.9855, 0.478], ["In", 0.8248, 0.3321, 0.4691], ["Ga", 0.501, 0.5169, 0.481], ["In", 0.7674, 0.7958, 0.4897], ["As", 0.1419, 0.3914, 0.4247], ["As", 0.3959, 0.1353, 0.4346], ["As", 0.1191, 0.8869, 0.419], ["As", 0.396, 0.6329, 0.426], ["As", 0.6296, 0.3962, 0.4322], ["As", 0.893, 0.1521, 0.425], ["As", 0.6316, 0.8815, 0.4291], ["As", 0.8932, 0.6517, 0.4325], ["Ga", 0.0159, 0.2645, 0.3783], ["In", 0.2653, 0.0184, 0.3798], ["Ga", 0.0026, 0.7531, 0.3782], ["In", 0.266, 0.5146, 0.3766], ["Ga", 0.511, 0.2567, 0.3835], ["In", 0.757, 0.0116, 0.3803], ["Ga", 0.5108, 0.7571, 0.3802], ["In", 0.7635, 0.5183, 0.3817], ["As", 0.1151, 0.125, 0.3324], ["As", 0.385, 0.375, 0.3324], ["As", 0.1151, 0.625, 0.3324], ["As", 0.385, 0.875, 0.3324], ["As", 0.6151, 0.125, 0.3324], ["As", 0.885, 0.375, 0.3324], ["As", 0.6151, 0.625, 0.3324], ["As", 0.885, 0.875, 0.3324], ["Ga", 0.0, 0.0, 0.2849], ["In", 0.25, 0.25, 0.2849], ["Ga", 0.0, 0.5, 0.2849], ["In", 0.25, 0.75, 0.2849], ["Ga", 0.5, 0.0, 0.2849], ["In", 0.75, 0.25, 0.2849], ["Ga", 0.5, 0.5, 0.2849], ["In", 0.75, 0.75, 0.2849], ["As", 0.1151, 0.375, 0.2374], ["As", 0.385, 0.125, 0.2374], ["As", 0.1151, 0.875, 0.2374], ["As", 0.385, 0.625, 0.2374], ["As", 0.6151, 0.375, 0.2374], ["As", 0.885, 0.125, 0.2374], ["As", 0.6151, 0.875, 0.2374], ["As", 0.885, 0.625, 0.2374], ["Ga", 0.0, 0.25, 0.1899], ["In", 0.25, 0.0, 0.1899], ["Ga", 0.0, 0.75, 0.1899], ["In", 0.25, 0.5, 0.1899], ["Ga", 0.5, 0.25, 0.1899], ["In", 0.75, 0.0, 0.1899], ["Ga", 0.5, 0.75, 0.1899], ["In", 0.75, 0.5, 0.1899], ["As", 0.1151, 0.125, 0.1424], ["As", 0.385, 0.375, 0.1424], ["As", 0.1151, 0.625, 0.1424], ["As", 0.385, 0.875, 0.1424], ["As", 0.6151, 0.125, 0.1424], ["As", 0.885, 0.375, 0.1424], ["As", 0.6151, 0.625, 0.1424], ["As", 0.885, 0.875, 0.1424], ["Ga", 0.0063, 0.9909, 0.0924], ["In", 0.2443, 0.2542, 0.0997], ["Ga", 0.0057, 0.4944, 0.0956], ["In", 0.2508, 0.7527, 0.0915], ["Ga", 0.5, 0.9971, 0.0958], ["In", 0.76, 0.2403, 0.095], ["Ga", 0.503, 0.4997, 0.0966], ["In", 0.7534, 0.7509, 0.0917], ["As", 0.125, 0.3704, 0.048], ["As", 0.3623, 0.1138, 0.0571], ["As", 0.1107, 0.8609, 0.0393], ["As", 0.401, 0.6253, 0.0446], ["As", 0.6091, 0.3618, 0.0524], ["As", 0.899, 0.1237, 0.0453], ["As", 0.6159, 0.8858, 0.044], ["As", 0.8968, 0.6147, 0.0487], ["Ga", 0.0189, 0.2469, 0.9955], ["In", 0.2329, 0.0154, 0.9993], ["Ga", 0.0284, 0.6857, 0.9853], ["In", 0.278, 0.4778, 0.0037], ["Ga", 0.4696, 0.2433, 0.0143], ["In", 0.7622, 0.0061, 0.9971], ["Ga", 0.5369, 0.7307, 0.998], ["In", 0.7391, 0.4919, 0.0088], ["O", 0.6356, 0.6071, 0.5951], ["O", 0.8365, 0.8449, 0.9771], ["Be", 0.6794, 0.5652, 0.6415], ["O", 0.8418, 0.093, 0.6367], ["Be", 0.6616, 0.8665, 0.6474], ["Be", 0.923, 0.8394, 0.715], ["Be", 0.629, 0.9407, 0.5621], ["Al", 0.3399, 0.082, 0.7097], ["Be", 0.1082, 0.3465, 0.6226], ["Be", 0.8276, 0.161, 0.5927], ["Be", 0.9624, 0.3837, 0.804], ["Be", 0.4995, 0.0003, 0.8716], ["Be", 0.757, 0.3374, 0.8353], ["Be", 0.4064, 0.8445, 0.8495], ["Al", 0.9008, 0.4685, 0.9395], ["O", 0.0263, 0.7947, 0.9378], ["Be", 0.6698, 0.8465, 0.7336], ["Be", 0.153, 0.9846, 0.534], ["O", 0.9643, 0.7387, 0.6868], ["O", 0.62, 0.7158, 0.7466], ["O", 0.2391, 0.6415, 0.8143], ["O", 0.1302, 0.6318, 0.8886], ["Be", 0.8514, 0.719, 0.6548], ["Be", 0.8039, 0.5545, 0.7133], ["O", 0.8871, 0.8629, 0.8326], ["Be", 0.1457, 0.7396, 0.5359], ["Be", 0.9378, 0.887, 0.9498], ["O", 0.8036, 0.8834, 0.7344], ["O", 0.7311, 0.1234, 0.9473], ["Al", 0.8035, 0.7597, 0.8581], ["Be", 0.388, 0.63, 0.8104], ["O", 0.9325, 0.011, 0.9373], ["O", 0.9737, 0.2076, 0.9132], ["O", 0.9738, 0.9135, 0.6016], ["Al", 0.0731, 0.6355, 0.6904], ["Be", 0.0449, 0.0872, 0.8186], ["O", 0.1133, 0.5719, 0.6397], ["Be", 0.4873, 0.8015, 0.7634], ["O", 0.4465, 0.7622, 0.8102], ["Be", 0.9485, 0.3073, 0.8802], ["O", 0.9317, 0.6746, 0.8625], ["O", 0.457, 0.5545, 0.8463], ["Al", 0.835, 0.9544, 0.6156], ["O", 0.4103, 0.3986, 0.5038], ["O", 0.3893, 0.7596, 0.5607], ["O", 0.2323, 0.393, 0.6106], ["O", 0.5102, 0.6036, 0.685], ["O", 0.7291, 0.2464, 0.5953], ["Be", 0.6006, 0.156, 0.9405], ["Be", 0.6767, 0.3321, 0.7154], ["O", 0.9365, 0.0688, 0.7902], ["O", 0.1387, 0.0509, 0.5789], ["Be", 0.6932, 0.3129, 0.636], ["Be", 0.0329, 0.6129, 0.6009], ["O", 0.5232, 0.123, 0.9822], ["O", 0.189, 0.4432, 0.7572], ["O", 0.8987, 0.617, 0.9529], ["Be", 0.538, 0.0253, 0.7762], ["Al", 0.0601, 0.0827, 0.9185], ["O", 0.1861, 0.0008, 0.896], ["Be", 0.3425, 0.8778, 0.5453], ["Be", 0.3879, 0.7108, 0.9168], ["O", 0.5939, 0.9371, 0.6129], ["O", 0.3575, 0.9988, 0.5745], ["Be", 0.4924, 0.76, 0.5271], ["Be", 0.9946, 0.5475, 0.8593], ["Be", 0.2346, 0.5232, 0.623], ["O", 0.415, 0.2257, 0.5598], ["Be", 0.6512, 0.6745, 0.5506], ["Al", 0.6837, 0.3601, 0.9058], ["Be", 0.2866, 0.2617, 0.5787], ["Be", 0.7603, 0.4822, 0.7754], ["Al", 0.9463, 0.3979, 0.5505], ["Be", 0.5856, 0.8163, 0.8206], ["Be", 0.4584, 0.0478, 0.9492], ["O", 0.3711, 0.9844, 0.8565], ["Al", 0.2682, 0.0498, 0.6188], ["Be", 0.0746, 0.9831, 0.6141], ["O", 0.6407, 0.4013, 0.8534], ["O", 0.5738, 0.2894, 0.931], ["O", 0.91, 0.6959, 0.609], ["O", 0.764, 0.9774, 0.566], ["Be", 0.5712, 0.497, 0.8313], ["Be", 0.9658, 0.5956, 0.7711], ["O", 0.7734, 0.6151, 0.6707], ["Al", 0.4767, 0.9168, 0.6461], ["O", 0.9754, 0.3118, 0.7558], ["O", 0.7894, 0.0552, 0.8609], ["O", 0.2678, 0.199, 0.6248], ["O", 0.7538, 0.2216, 0.7999], ["Be", 0.4454, 0.0939, 0.5568], ["Be", 0.2807, 0.7668, 0.732], ["Be", 0.4497, 0.3338, 0.9334], ["O", 0.2114, 0.0327, 0.7297], ["O", 0.094, 0.721, 0.5788], ["O", 0.0002, 0.5305, 0.7215], ["O", 0.0239, 0.3036, 0.5856], ["Be", 0.3, 0.3259, 0.8643], ["Al", 0.5471, 0.5839, 0.741], ["O", 0.1213, 0.1367, 0.9691], ["O", 0.6445, 0.4341, 0.6346], ["O", 0.2127, 0.6561, 0.7161], ["O", 0.0148, 0.2768, 0.8346], ["O", 0.1537, 0.9865, 0.6519], ["O", 0.4094, 0.8665, 0.4965], ["O", 0.3367, 0.589, 0.9206], ["O", 0.3518, 0.973, 0.9496], ["O", 0.1999, 0.2481, 0.5389], ["Be", 0.7006, 0.3248, 0.5585], ["Al", 0.7831, 0.7161, 0.9569], ["O", 0.577, 0.2801, 0.7455], ["O", 0.5865, 0.3892, 0.5541], ["Be", 0.2035, 0.5976, 0.9266], ["O", 0.6912, 0.7341, 0.8235], ["O", 0.5316, 0.0706, 0.9089], ["Be", 0.2574, 0.0731, 0.8531], ["Be", 0.1123, 0.988, 0.6994], ["O", 0.406, 0.7851, 0.7255], ["Be", 0.9951, 0.7882, 0.5963], ["O", 0.0094, 0.032, 0.862], ["O", 0.8066, 0.36, 0.5346], ["Al", 0.29, 0.5278, 0.7318], ["Be", 0.8932, 0.9938, 0.8381], ["O", 0.5468, 0.8713, 0.8662], ["O", 0.9836, 0.4135, 0.4954], ["O", 0.749, 0.4566, 0.9404], ["Al", 0.0691, 0.3951, 0.7252], ["Al", 0.2757, 0.3169, 0.6647], ["Be", 0.1439, 0.2905, 0.8417], ["O", 0.9378, 0.3722, 0.9791], ["Be", 0.1142, 0.9455, 0.8569], ["O", 0.1423, 0.6562, 0.4967], ["O", 0.9978, 0.9492, 0.717], ["Be", 0.3854, 0.7067, 0.6051], ["O", 0.2151, 0.834, 0.7665], ["O", 0.9575, 0.5317, 0.5713], ["O", 0.4179, 0.7827, 0.6428], ["Be", 0.1558, 0.7293, 0.7871], ["O", 0.4578, 0.0866, 0.7446], ["O", 0.1035, 0.812, 0.8514], ["O", 0.7851, 0.8415, 0.6458], ["O", 0.7828, 0.6666, 0.535], ["O", 0.6174, 0.8151, 0.5395], ["Be", 0.2071, 0.7147, 0.8592], ["Be", 0.593, 0.7977, 0.9052], ["Be", 0.4732, 0.3331, 0.5407], ["Be", 0.6052, 0.4802, 0.5897], ["O", 0.8327, 0.4149, 0.8086], ["O", 0.0274, 0.5077, 0.8103], ["O", 0.5915, 0.1058, 0.81], ["O", 0.378, 0.0195, 0.6605], ["O", 0.5779, 0.9008, 0.7753], ["Be", 0.6281, 0.2137, 0.7831], ["O", 0.9149, 0.1305, 0.5533], ["O", 0.6727, 0.6552, 0.987], ["Al", 0.8399, 0.1286, 0.9086], ["O", 0.6295, 0.5336, 0.7873], ["Be", 0.8577, 0.0181, 0.5357], ["Be", 0.3915, 0.5078, 0.8854], ["O", 0.3507, 0.5848, 0.6192], ["O", 0.7984, 0.2795, 0.8815], ["Be", 0.7133, 0.1139, 0.8295], ["Be", 0.4803, 0.7446, 0.6856], ["O", 0.8242, 0.6051, 0.7629], ["O", 0.3898, 0.3442, 0.9781], ["O", 0.3572, 0.2334, 0.7038], ["O", 0.7157, 0.2546, 0.6786], ["Be", 0.8855, 0.9988, 0.7393], ["Be", 0.4117, 0.5441, 0.66], ["Be", 0.9874, 0.7745, 0.8239], ["Be", 0.302, 0.9359, 0.9044], ["O", 0.3357, 0.4544, 0.6845], ["Be", 0.0406, 0.7325, 0.8928], ["O", 0.2116, 0.4033, 0.8411], ["O", 0.3182, 0.7909, 0.8849], ["O", 0.2417, 0.2058, 0.8574], ["Be", 0.866, 0.6278, 0.569], ["O", 0.583, 0.8567, 0.6866], ["Be", 0.7064, 0.6629, 0.7818], ["O", 0.5481, 0.6352, 0.5144], ["O", 0.7231, 0.7643, 0.9071], ["O", 0.9637, 0.4441, 0.8897], ["O", 0.8853, 0.9388, 0.4972], ["O", 0.1546, 0.5928, 0.9722], ["Be", 0.1673, 0.4936, 0.808], ["Al", 0.0682, 0.172, 0.551], ["O", 0.3885, 0.3782, 0.8934], ["Be", 0.1977, 0.9613, 0.7714], ["O", 0.094, 0.0699, 0.5036], ["O", 0.2034, 0.864, 0.5284], ["Be", 0.7966, 0.152, 0.6786], ["O", 0.1217, 0.3347, 0.6759], ["O", 0.1679, 0.0243, 0.8142], ["O", 0.5006, 0.7546, 0.9382], ["O", 0.549, 0.0382, 0.5323], ["O", 0.4083, 0.5665, 0.763], ["Al", 0.8825, 0.198, 0.7675], ["O", 0.7359, 0.4433, 0.7259], ["O", 0.0258, 0.7133, 0.7812], ["O", 0.8364, 0.1181, 0.7232], ["Be", 0.4682, 0.2182, 0.7315]]}, "structure_after_r2scan": {"lattice_angstrom": [[11.782, 0.0, 0.0], [0.0, 11.782, 0.0], [0.0, 0.0, 31.018]], "sites_fractional": [["Ga", 0.986, 0.0, 0.4613], ["In", 0.2618, 0.2705, 0.4808], ["Ga", 0.0388, 0.5299, 0.4683], ["In", 0.2478, 0.7639, 0.4636], ["Ga", 0.4828, 0.9744, 0.4787], ["In", 0.8121, 0.3216, 0.4652], ["Ga", 0.4843, 0.5007, 0.482], ["In", 0.7827, 0.7769, 0.4796], ["As", 0.1337, 0.3802, 0.4251], ["As", 0.3907, 0.1302, 0.434], ["As", 0.1102, 0.8819, 0.4182], ["As", 0.3902, 0.6271, 0.4273], ["As", 0.6181, 0.3892, 0.4321], ["As", 0.8846, 0.1453, 0.4225], ["As", 0.6204, 0.8716, 0.4322], ["As", 0.8939, 0.638, 0.4275], ["Ga", 0.0111, 0.2589, 0.3776], ["In", 0.2601, 0.0129, 0.3803], ["Ga", 0.0, 0.7499, 0.376], ["In", 0.2597, 0.5075, 0.3777], ["Ga", 0.5051, 0.253, 0.3828], ["In", 0.7463, 0.0015, 0.3811], ["Ga", 0.5059, 0.752, 0.3807], ["In", 0.7536, 0.5092, 0.3809], ["As", 0.1151, 0.125, 0.3324], ["As", 0.385, 0.375, 0.3324], ["As", 0.1151, 0.625, 0.3324], ["As", 0.385, 0.875, 0.3324], ["As", 0.6151, 0.125, 0.3324], ["As", 0.885, 0.375, 0.3324], ["As", 0.6151, 0.625, 0.3324], ["As", 0.885, 0.875, 0.3324], ["Ga", 0.0, 0.0, 0.2849], ["In", 0.25, 0.25, 0.2849], ["Ga", 0.0, 0.5, 0.2849], ["In", 0.25, 0.75, 0.2849], ["Ga", 0.5, 0.0, 0.2849], ["In", 0.75, 0.25, 0.2849], ["Ga", 0.5, 0.5, 0.2849], ["In", 0.75, 0.75, 0.2849], ["As", 0.1151, 0.375, 0.2374], ["As", 0.385, 0.125, 0.2374], ["As", 0.1151, 0.875, 0.2374], ["As", 0.385, 0.625, 0.2374], ["As", 0.6151, 0.375, 0.2374], ["As", 0.885, 0.125, 0.2374], ["As", 0.6151, 0.875, 0.2374], ["As", 0.885, 0.625, 0.2374], ["Ga", 0.0, 0.25, 0.1899], ["In", 0.25, 0.0, 0.1899], ["Ga", 0.0, 0.75, 0.1899], ["In", 0.25, 0.5, 0.1899], ["Ga", 0.5, 0.25, 0.1899], ["In", 0.75, 0.0, 0.1899], ["Ga", 0.5, 0.75, 0.1899], ["In", 0.75, 0.5, 0.1899], ["As", 0.1151, 0.125, 0.1424], ["As", 0.385, 0.375, 0.1424], ["As", 0.1151, 0.625, 0.1424], ["As", 0.385, 0.875, 0.1424], ["As", 0.6151, 0.125, 0.1424], ["As", 0.885, 0.375, 0.1424], ["As", 0.6151, 0.625, 0.1424], ["As", 0.885, 0.875, 0.1424], ["Ga", 0.0043, 0.992, 0.0928], ["In", 0.2407, 0.2579, 0.0998], ["Ga", 0.0038, 0.4951, 0.0955], ["In", 0.2449, 0.7563, 0.0917], ["Ga", 0.4964, 0.9979, 0.0953], ["In", 0.7558, 0.2426, 0.095], ["Ga", 0.5002, 0.4986, 0.0963], ["In", 0.7483, 0.7545, 0.0916], ["As", 0.1133, 0.3654, 0.0476], ["As", 0.3488, 0.1069, 0.0584], ["As", 0.0957, 0.8565, 0.0407], ["As", 0.3862, 0.6186, 0.0466], ["As", 0.5961, 0.3525, 0.0522], ["As", 0.8872, 0.1175, 0.0462], ["As", 0.604, 0.8798, 0.0433], ["As", 0.8838, 0.6094, 0.0495], ["Ga", 0.001, 0.2401, 0.9969], ["In", 0.2127, 0.0131, 0.0007], ["Ga", 0.0021, 0.668, 0.985], ["In", 0.2657, 0.4726, 0.0033], ["Ga", 0.4535, 0.2339, 0.014], ["In", 0.7518, 0.9972, 0.997], ["Ga", 0.5182, 0.7187, 0.9995], ["In", 0.7274, 0.4812, 0.0098], ["O", 0.6703, 0.5766, 0.5891], ["O", 0.8123, 0.8289, 0.9774], ["Be", 0.6833, 0.5354, 0.639], ["O", 0.816, 0.07, 0.6361], ["Be", 0.6249, 0.8578, 0.6483], ["Be", 0.8992, 0.8197, 0.7166], ["Be", 0.6043, 0.9211, 0.5627], ["Al", 0.3101, 0.066, 0.7108], ["Be", 0.08, 0.3338, 0.6217], ["Be", 0.8085, 0.1406, 0.5927], ["Be", 0.9299, 0.3649, 0.8027], ["Be", 0.4691, 0.9774, 0.8732], ["Be", 0.7256, 0.3207, 0.8347], ["Be", 0.3729, 0.8233, 0.8519], ["Al", 0.8733, 0.4521, 0.9388], ["O", 0.9992, 0.7771, 0.9379], ["Be", 0.6521, 0.8085, 0.7254], ["Be", 0.1247, 0.9691, 0.5344], ["O", 0.9366, 0.725, 0.6858], ["O", 0.6025, 0.6961, 0.7461], ["O", 0.2019, 0.6208, 0.8148], ["O", 0.1046, 0.6167, 0.8913], ["Be", 0.8224, 0.7043, 0.6547], ["Be", 0.7941, 0.5272, 0.714], ["O", 0.853, 0.8434, 0.8339], ["Be", 0.1193, 0.7227, 0.5345], ["Be", 0.9135, 0.8706, 0.9504], ["O", 0.778, 0.8603, 0.7337], ["O", 0.7067, 0.1124, 0.9482], ["Al", 0.7689, 0.739, 0.8581], ["Be", 0.3511, 0.611, 0.8103], ["O", 0.9068, 0.9966, 0.9399], ["O", 0.9446, 0.1922, 0.9121], ["O", 0.9464, 0.8933, 0.6], ["Al", 0.0386, 0.6173, 0.6884], ["Be", 0.013, 0.0597, 0.8185], ["O", 0.0747, 0.5552, 0.6376], ["Be", 0.4285, 0.8044, 0.7671], ["O", 0.4013, 0.7427, 0.8114], ["Be", 0.9175, 0.2901, 0.8789], ["O", 0.8987, 0.6537, 0.8623], ["O", 0.4231, 0.5334, 0.8453], ["Al", 0.8056, 0.9319, 0.614], ["O", 0.3918, 0.3839, 0.5043], ["O", 0.3538, 0.7418, 0.5581], ["O", 0.2027, 0.3829, 0.6102], ["O", 0.4697, 0.5998, 0.6852], ["O", 0.7093, 0.2254, 0.5942], ["Be", 0.5754, 0.1389, 0.9403], ["Be", 0.653, 0.3116, 0.7144], ["O", 0.9037, 0.0484, 0.7908], ["O", 0.1141, 0.0355, 0.5794], ["Be", 0.6696, 0.2907, 0.6345], ["Be", 0.9869, 0.5924, 0.5993], ["O", 0.4983, 0.1102, 0.9818], ["O", 0.1534, 0.4299, 0.7559], ["O", 0.8711, 0.5996, 0.9528], ["Be", 0.5009, 0.0127, 0.7791], ["Al", 0.0319, 0.0691, 0.9198], ["O", 0.1542, 0.9826, 0.8975], ["Be", 0.3114, 0.862, 0.5417], ["Be", 0.3597, 0.6922, 0.919], ["O", 0.5656, 0.9348, 0.6138], ["O", 0.3395, 0.9796, 0.5805], ["Be", 0.4723, 0.7226, 0.5376], ["Be", 0.9468, 0.5246, 0.8558], ["Be", 0.1973, 0.5127, 0.6212], ["O", 0.3928, 0.2114, 0.56], ["Be", 0.6407, 0.6668, 0.5464], ["Al", 0.6544, 0.3455, 0.9053], ["Be", 0.2621, 0.2495, 0.5781], ["Be", 0.7293, 0.4618, 0.7744], ["Al", 0.9187, 0.3808, 0.5497], ["Be", 0.5493, 0.7968, 0.8204], ["Be", 0.4352, 0.0307, 0.9501], ["O", 0.3395, 0.9662, 0.8587], ["Al", 0.2318, 0.0419, 0.6212], ["Be", 0.0418, 0.9688, 0.6138], ["O", 0.6103, 0.3866, 0.8528], ["O", 0.545, 0.2713, 0.9292], ["O", 0.8748, 0.681, 0.6083], ["O", 0.7403, 0.9539, 0.5631], ["Be", 0.5379, 0.4777, 0.8288], ["Be", 0.9323, 0.5795, 0.7719], ["O", 0.7577, 0.5918, 0.6722], ["Al", 0.4236, 0.9187, 0.6268], ["O", 0.9441, 0.2931, 0.7552], ["O", 0.7581, 0.0394, 0.8613], ["O", 0.2405, 0.1895, 0.6238], ["O", 0.7252, 0.2052, 0.7991], ["Be", 0.4247, 0.0812, 0.5577], ["Be", 0.2447, 0.7501, 0.7305], ["Be", 0.422, 0.3172, 0.9328], ["O", 0.182, 0.0152, 0.7311], ["O", 0.0533, 0.6937, 0.5734], ["O", 0.9611, 0.5127, 0.7195], ["O", 1.0, 0.2871, 0.5842], ["Be", 0.266, 0.3068, 0.8638], ["Al", 0.5107, 0.5795, 0.7402], ["O", 0.0984, 0.129, 0.9686], ["O", 0.6273, 0.4151, 0.6324], ["O", 0.1781, 0.6393, 0.7139], ["O", 0.9823, 0.2616, 0.8338], ["O", 0.1158, 0.98, 0.653], ["O", 0.3642, 0.8805, 0.4946], ["O", 0.311, 0.5681, 0.9223], ["O", 0.3253, 0.9611, 0.9505], ["O", 0.1784, 0.2351, 0.5387], ["Be", 0.6828, 0.295, 0.555], ["Al", 0.7579, 0.7016, 0.957], ["O", 0.5498, 0.2632, 0.744], ["O", 0.5728, 0.3673, 0.552], ["Be", 0.1778, 0.5826, 0.9284], ["O", 0.6551, 0.7121, 0.8243], ["O", 0.5092, 0.0474, 0.9095], ["Be", 0.2251, 0.0536, 0.8534], ["Be", 0.0818, 0.9739, 0.701], ["O", 0.369, 0.7785, 0.7248], ["Be", 0.9604, 0.7673, 0.592], ["O", 0.9771, 0.0111, 0.8629], ["O", 0.7889, 0.3241, 0.5306], ["Al", 0.2568, 0.5129, 0.7311], ["Be", 0.8597, 0.9744, 0.8391], ["O", 0.5117, 0.8471, 0.8677], ["O", 0.9614, 0.4097, 0.4958], ["O", 0.7225, 0.4376, 0.9409], ["Al", 0.0352, 0.3783, 0.7241], ["Al", 0.2466, 0.3051, 0.6647], ["Be", 0.1112, 0.2722, 0.8402], ["O", 0.918, 0.3638, 0.9798], ["Be", 0.0819, 0.9248, 0.859], ["O", 0.1303, 0.6426, 0.4946], ["O", 0.972, 0.9302, 0.7202], ["Be", 0.3458, 0.6976, 0.6049], ["O", 0.1817, 0.8134, 0.7668], ["O", 0.9042, 0.5061, 0.5759], ["O", 0.3897, 0.7794, 0.6391], ["Be", 0.1217, 0.7109, 0.7881], ["O", 0.4241, 0.0754, 0.7467], ["O", 0.0707, 0.7921, 0.852], ["O", 0.7492, 0.8238, 0.6446], ["O", 0.7668, 0.6661, 0.5292], ["O", 0.58, 0.7916, 0.5475], ["Be", 0.1764, 0.6952, 0.8605], ["Be", 0.5627, 0.7775, 0.9063], ["Be", 0.455, 0.3172, 0.5403], ["Be", 0.6066, 0.4589, 0.5855], ["O", 0.8019, 0.3999, 0.8097], ["O", 0.9936, 0.4901, 0.809], ["O", 0.5616, 0.0943, 0.8105], ["O", 0.3419, 0.006, 0.6608], ["O", 0.5237, 0.887, 0.7819], ["Be", 0.599, 0.1979, 0.7821], ["O", 0.8952, 0.1079, 0.5542], ["O", 0.652, 0.6408, 0.9891], ["Al", 0.8105, 0.1158, 0.9079], ["O", 0.595, 0.5121, 0.7841], ["Be", 0.8388, 0.9972, 0.535], ["Be", 0.3605, 0.4874, 0.8851], ["O", 0.3108, 0.5792, 0.6201], ["O", 0.767, 0.2628, 0.8807], ["Be", 0.6828, 0.0998, 0.8298], ["Be", 0.451, 0.7489, 0.6844], ["O", 0.7954, 0.5848, 0.7647], ["O", 0.3722, 0.336, 0.9787], ["O", 0.3259, 0.2185, 0.7035], ["O", 0.687, 0.2319, 0.6771], ["Be", 0.8544, 0.9771, 0.7391], ["Be", 0.3754, 0.5378, 0.6605], ["Be", 0.9539, 0.7562, 0.8246], ["Be", 0.2722, 0.9219, 0.9063], ["O", 0.3062, 0.4408, 0.6845], ["Be", 0.0115, 0.7116, 0.8935], ["O", 0.18, 0.3842, 0.8396], ["O", 0.2873, 0.771, 0.8875], ["O", 0.208, 0.1867, 0.8567], ["Be", 0.8079, 0.6051, 0.5726], ["O", 0.5613, 0.8317, 0.6885], ["Be", 0.6776, 0.6426, 0.7817], ["O", 0.526, 0.6059, 0.5224], ["O", 0.6931, 0.7464, 0.9079], ["O", 0.931, 0.426, 0.8886], ["O", 0.878, 0.9256, 0.4957], ["O", 0.1332, 0.5823, 0.9744], ["Be", 0.1342, 0.478, 0.8078], ["Al", 0.0458, 0.1581, 0.5505], ["O", 0.3546, 0.3576, 0.8934], ["Be", 0.1655, 0.9407, 0.7719], ["O", 0.0771, 0.0595, 0.5038], ["O", 0.1726, 0.8489, 0.5312], ["Be", 0.7677, 0.1291, 0.6776], ["O", 0.0909, 0.3198, 0.675], ["O", 0.1364, 0.0012, 0.8152], ["O", 0.4733, 0.7349, 0.9401], ["O", 0.5248, 0.0219, 0.5339], ["O", 0.3727, 0.5549, 0.7627], ["Al", 0.8528, 0.1774, 0.7668], ["O", 0.7242, 0.4144, 0.7261], ["O", 0.9919, 0.6972, 0.7813], ["O", 0.8069, 0.0967, 0.7227], ["Be", 0.4381, 0.204, 0.7312]]}, "definitions": "The barrier for holes is the channel's valence edge less the insulator's, and that for electrons is the insulator's conduction edge less the channel's. By our own rule, the glass's valence edge passes over one filled level for every 20 anions, which in oxides usually puts it 0.2 to 0.7 eV under the highest, and with nitrogen can put it further. Its conduction edge passes over up to as many empty levels that are spread over fewer than ten atoms.", "run_times": ["r²SCAN and HSE06 on the channel's crystal in our DFT code (8 atoms): 279 s on 16 vCPUs (AMD EPYC).", "melt, quench and vibrations of the glass with PET-MAD, 6 runs (147 atoms): 2,526 to 6,368 s each on 4 vCPUs (AMD EPYC).", "r²SCAN relaxation of the glass in our DFT code, 6 runs (147 atoms): 114 to 233 s each on 16 vCPUs (AMD EPYC).", "levels of the glass in our DFT code, once with HSE06 and twice with dielectric-dependent PBE0, 6 runs (147 atoms): 139 to 283 s each on 16 vCPUs (AMD EPYC, Intel Xeon).", "melt and quench of the insulator on the channel with PET-MAD, 10 runs (289 atoms): 816 to 2,009 s each on 16 vCPUs (AMD EPYC, Intel Xeon).", "r²SCAN relaxation of the stack in our DFT code, 10 runs (289 atoms): 295 to 456 s each on 16 vCPUs (Intel Xeon)."]}